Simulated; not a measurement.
{"formula": "La10Si8O3", "space_group": "P6/mmm", "property": "core-level shift in X-ray photoemission", "of": {"line": "O 1s", "reference": "IrO₂, in space group 136"}, "method": {"name": "r²SCAN without spin–orbit coupling, with a core electron lifted to the Fermi level on one atom in a supercell of 42 atoms, and the valence electrons relaxed (ΔSCF). Our own script subtracts the reference crystal's result", "program": "VASP 6.6.1", "known_error": "In our tests on 43 lines of metals it missed the measured shifts by 0.3 eV on average, and Pd's and Pt's in intermetallics were about 0.6 too high."}, "notes": ["A positive shift is a higher binding energy than the reference's. The initial-state part is from the level's depth in the ground state, and the screening part is positive where the hole is screened less well than in the reference. Satellites, vibrations and surfaces are left out.", "The level's depth is from the crystal's own cell, and the screening part from two runs of the supercell with the same settings, with the hole and without. There the hole's atom is a species of its own, and the others may have softer PAW files.", "The reference was calculated at its measured structure."], "structure": {"cell": {"a": 10.982, "c": 4.679}, "sites": [["La", "1a", 0, 0, 0], ["La", "3g", 0.5, 0, 0.5], ["La", "6l", 0.2097, 0.4194, 0], ["Si", "2d", "1/3", "2/3", 0.5], ["Si", "6k", 0.2172, 0, 0.5], ["O", "3f", 0.5, 0, 0]], "relaxed_in": "r²SCAN", "starting_structure": "a measured one from the Crystallography Open Database"}, "values": {"binding_energy_from_the_fermi_level_eV": 530.23, "binding_energy_shift_eV": 0.23, "initial_state_part_eV": -0.22, "screening_part_eV": 0.45, "counted_from": "the Fermi level", "reference_counted_from": "the Fermi level"}, "ground_state": {"method": "r²SCAN", "program": "our DFT code", "energy_above_hull_meV_per_atom": 8, "magnetic_order": "none"}, "run_times": {"this_property": ["VASP, r²SCAN ground state with its core levels, 2 runs: 61 s (6 atoms, 1,408 k-points) and 9.6 min (21 atoms, 275 k-points) on 16 vCPUs (AMD EPYC).", "VASP, r²SCAN ΔSCF core-level binding energy from a ground state and a core-hole run, 2 runs: 10 min (42 atoms, 36 k-points) and 15 min (48 atoms, 75 k-points) on 16 vCPUs.", "Together these used 9.4 vCPU-hours.", "Its runs, timed or not, include those on its reference."]}}